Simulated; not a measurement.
{"formula": "Ba2LaPaAs4", "space_group": "P2/m", "property": "Bader charges", "method": {"name": "r²SCAN+rVV10, with Bader's analysis of the density", "program": "our DFT code", "known_error": "In our tests on over 100 crystals, our DFT code's and VASP's mean charges of an element differed by 0.01 e in the median, and by about 0.3 e at most, in perchlorates, where our DFT code's match a calculation with all the electrons."}, "notes": ["A Bader charge is not an oxidation state: in a salt it's usually smaller, and in an alloy it also counts how the atoms share the space.", "Our own script averages the atoms' charges, and gives any maximum of the density on a bond between two like atoms of a non-metal or metalloid to those atoms.", "The values leave out spin–orbit coupling.", "The remaining notes are on the crystal's structure and ground state.", "Few compounds of Pa have been made, so a missing competing phase is likelier than usual."], "caution": "The crystal's structure or ground state is in some doubt; see the notes after the results.", "values": {"mean_charges_e": {"Ba": 1.32, "La": 1.67, "Pa": 1.92, "As": -1.56}, "mean_basin_volumes_Å3": {"Ba": 28.6, "La": 23.0, "Pa": 22.4, "As": 36.7}}, "structure": {"cell": {"a": 7.604, "b": 4.398, "c": 7.873, "beta": 108.74}, "sites": [["Ba", "1a", 0, 0, 0], ["Ba", "1e", 0.5, 0.5, 0], ["La", "1f", 0, 0.5, 0.5], ["Pa", "1g", 0.5, 0, 0.5], ["As", "2m", 0.2581, 0, 0.7115], ["As", "2n", 0.2804, 0.5, 0.2939]], "relaxed_in": "r²SCAN+rVV10", "starting_structure": "a calculated one from the Alexandria database"}, "ground_state": {"method": "r²SCAN+rVV10", "program": "our DFT code", "energy_above_hull_meV_per_atom": 4, "magnetic_order": "none"}, "notes_on_the_results": {"notes": ["The remaining notes are on the crystal's structure and ground state.", "In r²SCAN+rVV10, a gap as narrow as this crystal's is often half the real one, or less."]}, "run_times": {"this_property": ["Our DFT code, r²SCAN+rVV10 single point with Bader charges (8 atoms, 144 k-points): 71 s on 4 vCPUs (Intel Xeon)."]}}